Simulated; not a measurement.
{"formula": "BaCoPaO5", "space_group": "C2/c", "property": "magnetic ground state among collinear orders", "method": {"name": "r²SCAN+U (U = 2.3 eV on Co)", "program": "dft", "known_error": "On oxides and halides with a U in our tests, it told rightly whether a magnet has a net moment or is an antiferromagnet in 158 of 184, missed measured ordered moments by 0.3 μB on average, and gave an order to 10 of 11 that really have none."}, "notes": ["The moments are spins alone, and a site's is that within a sphere whose radius is about 0.4 of its atom's shortest bond.", "A label such as O2 counts that element's sites, in the structure's order.", "The values with spin–orbit coupling rest on a further run, with no atom moved and the spins started along c. All the others leave it out.", "Few compounds of Pa have been made, so a missing competing phase is likelier than usual.", "In our tests on oxides, the gap in r²SCAN with a U missed measured ones by 0.5 eV on average, and was about as often too wide as too narrow."], "caution": "Some of these results are doubtful; see the notes after them.", "values": {"magnetic_order": "antiferromagnetic", "kind_of_order_is_decided_in_this_method": true, "net_moment_μB_per_formula_unit": 0.0, "site_moments_μB": {"Co": [2.86, -2.86], "O2": [0.16, -0.16], "O3": [0.18, -0.18]}, "with_spin_orbit": {"sizes_of_spin_moments_μB": {"Co": 2.86, "O": {"from": 0.0, "to": 0.18}}}, "without_it_on_the_same_k_points": {"sizes_of_spin_moments_μB": {"Co": 2.86, "O": {"from": 0.0, "to": 0.18}}}, "list_of_orders": [{"order": "the ground state's order (spins opposed in all of the Co–Co pairs at 4.46 Å, all at 5.41 Å and none at 6.16 Å)", "energy_meV_per_magnetic_atom": -8.8}, {"order": "spins opposed in all of the Co–Co pairs at 4.46 Å, half at 5.41 Å and half at 6.16 Å", "energy_meV_per_magnetic_atom": -8.1}, {"order": "spins opposed in all of the Co–Co pairs at 4.46 Å, none at 5.41 Å and all at 6.16 Å", "energy_meV_per_magnetic_atom": -7.3}, {"order": "spins opposed in half of the Co–Co pairs at 4.46 Å, none at 5.41 Å and half at 6.16 Å", "energy_meV_per_magnetic_atom": -6.8}, {"order": "parallel spins", "energy_meV_per_magnetic_atom": 0}]}, "structure": {"cell": {"a": 7.189, "b": 10.002, "c": 7.959, "beta": 111.82}, "sites": [["Ba", "4e", 0, 0.3365, 0.25], ["Co", "4e", 0, 0.6835, 0.25], ["Pa", "4a", 0, 0, 0], ["O", "4e", 0, 0.0763, 0.25], ["O", "8f", 0.0908, 0.201, 0.6096], ["O", "8f", 0.1843, 0.4369, 0.9052]], "relaxed_in": "r²SCAN+U (U = 2.3 eV on Co)", "starting_structure": "a calculated one from the Alexandria database"}, "ground_state": {"method": "r²SCAN+U", "program": "dft", "energy_above_hull_meV_per_atom": 92}, "notes_on_the_results": {"notes": ["By their coarse meshes of k-points, the list's energies can be several meV off.", "Spins are opposed in all of the Co–Co pairs at 4.46 Å and in all at 5.41 Å. The spins form alternating (001) layers, 3.7 Å apart.", "This is the lowest state found from 11 collinear starts. The list's distances and energies, per Co, are from rougher runs with fewer k-points, on the structure relaxed from parallel spins. With the full k-points, and relaxed only where that promised a gain, this state lies 8.8 meV per Co below parallel spins. Relaxing this order promised next to no gain, so its structure is the one to which the parallel start relaxed. The list leaves out further states, from −5.6 up.", "The electrons with a U may settle in several states, and this is the lowest that a search found in this cell."]}}